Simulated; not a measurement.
{"title": "On β-Si₃N₄(0001) with 6.0 F and 6.0 NH per nm², one Si atom takes 1 Cl in exchange for the surface's halide", "sort": "ligand exchange", "process": "A model of a step in thermal atomic layer etching. Materials and reagents are varied systematically, so this pair needn't be a known or workable etch.", "surface": "β-Si₃N₄(0001) with 6.0 F and 6.0 NH per nm². The reacting atom is one of the top Si atoms, chosen for its bonds to F. It starts with 3 N and 1 F as neighbours, of which 1 F is terminal.", "notation": "Each energy is that of its equation's right side less the left, so it's negative where energy is released. What isn't in square brackets is a gas.", "series": [{"series": "On fluorides and fluorinated surfaces, a metal atom takes 1 Cl in exchange for the surface's halide", "what_changes": "the surface", "here": "β-Si₃N₄(0001) with 6.0 F and 6.0 NH per nm²"}, {"series": "On β-Si₃N₄(0001) with 6.0 F and 6.0 NH per nm², one Si atom takes 1 of an anionic ligand in exchange for the surface's halide", "what_changes": "the ligand", "here": "Cl"}], "method": {"slab": "The slab was cut from the bulk crystal, with five atomic planes. Its lowest layers are held at the bulk's places, and their cut bonds are capped with H. Its top was annealed with the learned potential PET-MAD-S 1.6, and r²SCAN+rVV10 then chose among several forms. For this record DFT relaxed all but the 60 held atoms of the slab's 141 (Si₄₅N₆₀H₂₇F₉), in a periodic cell of 13.16 by 13.16 Å at 120° (1.50 nm²) that is 27.5 Å high.", "dft": "Plane-wave PAW DFT in our DFT code, with a cutoff of 570 eV (around which the plane waves fade out), the Γ point alone, Gaussian smearing of 0.02 eV and a dipole correction. Each gas is one molecule in a box, at the same cutoff. Structures were converged on r²SCAN+rVV10's own forces, to 0.03 eV/Å unless a doubt says otherwise, by our optimiser, in which a learned potential only chooses the next point. Each energy is then a single point with a search for lower electronic states, magnetic ones included. The values in HSE06-D3(BJ), rev-vdW-DF2, RPBE and ωB97M-V are such single points on r²SCAN+rVV10's structures, and not those methods' own minima or saddles. RPBE has no dispersion term, so can put a state that dispersion binds, as it does a large adsorbed molecule, far too high.", "search": "Each changed surface was searched with the potential PET-MAD-S 1.6, learned from r²SCAN without spin, with D3(BJ) added, in 144 relaxations from random starts, short hot dynamics, ligands placed anew and hops of anions. Only forms in which every ligand is whole and bonded to the reacting atom, and no other metal atom has moved by over 1.6 Å, were counted. Molecules' shapes and spins were searched with the learned potential OrbMol-v2. DFT relaxed the lowest one or few of each, and its own lowest is given. A lower form may exist."}, "known_errors": ["This sort missed our check against the temperatures at which chlorosilanes and TiCl₄ begin to etch fluoride powders, which tests only an order. Over 17 cases, the energy of an atom's whole removal from one flat face in r²SCAN+rVV10 put 28 of 38 like pairs (74%) in the measured order, where the mark was 75% and chance gives 50%. Those cases rest on seven slabs, and no other ligand or sort of surface was tested.", "A search with twice the effort and another seed led DFT to a form of one of the changed surfaces over 0.1 eV lower in 11 of 46 repeated cases (by up to 1.33 eV). Those repeats were made without any deeper search. On halides, slabs with 1.5 to 2.1 times the atoms changed 12 cases' energies by 0.076 eV on average (2.1% of their mean size), and by at most 0.22. VASP, on the same structures and where it found the same total moments, changed 26 cases' energies by 0.035 eV on average (1.3% of their mean size), and by at most 0.18. A finer k-mesh changed 24 cases' energies by 0.007 eV on average (0.2% of their mean size), and by at most 0.08.", "With two or more ligands on the atom, one search alone can miss a far lower form. ", "Molecules and crystals passed our check of the changes between like cases, against measured or tabulated enthalpies, which include the vibrations that these energies lack. r²SCAN+rVV10's mean errors, with their shares of the enthalpies' mean size, were 0.17 eV (5%) for 19 sublimations of halides, 0.10 eV (9%) for 13 gaseous dimers and adducts, 0.31 eV (33%) for 9 gas reactions that each exchange two to four F for Cl (half of it from InF₃ alone) and 0.33 eV (35%) for 4 reactions that form gaseous acetylacetonates. In the first two groups its values mostly lie above the enthalpies. On r²SCAN+rVV10's structures the four shares were 4, 8, 50 and 52% in HSE06-D3(BJ); 11, 10, 39 and 46% in rev-vdW-DF2; 43, 42, 41 and 53% in RPBE; 4, 5, 35 and 24% in ωB97M-V.", "Energies are electronic ones, extrapolated to no smearing, with no zero-point, thermal or entropy terms and no spin–orbit coupling. They hold for this slab and coverage, and the slab's size wasn't varied for this case.", "These are differences between minima. No barrier was calculated, nor any decomposition of the ligands, and each gas is the one written molecule, though some would condense or form larger ones."], "values": [{"quantity": "energy to take up the last ligand from its acid", "definition": "[the starting surface] + HCl → [the surface with 1 Cl on its Si atom and 1 F fewer] + HF", "eV": {"r²SCAN+rVV10": 0.66, "HSE06-D3(BJ)": 0.48, "rev-vdW-DF2": 0.59, "RPBE": 0.7, "ωB97M-V": 0.6}, "agreement": "The 4 methods with dispersion agree on the sign, and span 0.18 eV, or 27% of r²SCAN+rVV10's value. RPBE, without dispersion, has the same sign as r²SCAN+rVV10."}, {"quantity": "energy to take up the last ligand from another reagent", "definition": "[the starting surface] + SiCl₄ → [the surface with 1 Cl on its Si atom and 1 F fewer] + SiFCl₃", "eV": {"r²SCAN+rVV10": 0.12, "HSE06-D3(BJ)": 0.05, "rev-vdW-DF2": 0.11, "RPBE": 0.24, "ωB97M-V": 0.08}, "agreement": "The 4 methods with dispersion agree on the sign, and span 0.07 eV, or 58% of r²SCAN+rVV10's value. RPBE, without dispersion, has the same sign as r²SCAN+rVV10."}], "states": {"about": "All of these are r²SCAN+rVV10's, unless a key names another method. An atom's number is its place in the cell, and a bonded neighbour is any atom within about 1.3 times the sum of the covalent radii. A slab's gap and edges are those of the whole thin slab at its k-points, surface states and underside included, so they aren't the material's own. The dipole is the whole cell's, and is positive where its positive end is on top. Numbers differ from state to state. Positions are those of the reacting atom, its ligands and their bonded neighbours, or of the atoms around a vacancy, with the vacuum along +z.", "each": [{"state": "the starting surface", "formula": "Si₄₅N₆₀H₂₇F₉", "bonded_neighbours_Å": {"Si85": "F133 1.59, N99 1.69, N94 1.71, N79 1.72"}, "bonds_that_tie_it_to_the_surface_Å": {"Si85": [1.69, 1.71, 1.72]}, "bader_charges_e": {"Si85": 3.27}, "gap_eV": {"r²SCAN+rVV10": 4.66, "HSE06-D3(BJ)": 5.05}, "band_edges_from_the_vacuum_eV": {"r²SCAN+rVV10": {"highest_filled": -6.26, "lowest_empty": -1.6}, "HSE06-D3(BJ)": {"highest_filled": -6.92, "lowest_empty": -1.87}}, "dipole_e_Å": -0.94, "positions_Å": "N79 2.00 1.40 11.54; Si85 1.55 2.22 12.98; N94 2.19 3.80 13.13; N99 -0.14 2.35 12.94; F133 2.05 1.40 14.25"}, {"state": "the surface with 1 Cl on its Si atom and 1 F fewer", "formula": "Si₄₅N₆₀H₂₇ClF₈", "bonded_neighbours_Å": {"Si85": "N99 1.69, N94 1.72, N79 1.73, Cl141 2.07"}, "bonds_that_tie_it_to_the_surface_Å": {"Si85": [1.69, 1.72, 1.73]}, "ligands'_bonds_to_metal_atoms_Å": ["Cl: Cl141–Si85 2.07"], "rise_from_its_starting_place_Å": 0.03, "bader_charges_e": {"Si85": 3.18, "Cl141": -0.79}, "gap_eV": {"r²SCAN+rVV10": 4.66, "HSE06-D3(BJ)": 5.05}, "band_edges_from_the_vacuum_eV": {"r²SCAN+rVV10": {"highest_filled": -6.29, "lowest_empty": -1.64}, "HSE06-D3(BJ)": {"highest_filled": -6.95, "lowest_empty": -1.9}}, "dipole_e_Å": -0.96, "positions_Å": "N79 1.99 1.39 11.56; Si85 1.53 2.23 13.01; N94 2.19 3.81 13.11; N99 -0.15 2.37 12.94; Cl141 2.05 1.34 14.80"}, {"state": "HCl", "formula": "HCl", "bonded_neighbours_Å": {"H1": "Cl2 1.28"}, "bader_charges_e": {"H1": 0.29, "Cl2": -0.29}}, {"state": "HF", "formula": "HF", "bonded_neighbours_Å": {"H1": "F2 0.92"}, "bader_charges_e": {"H1": 0.72, "F2": -0.72}}, {"state": "SiCl₄", "formula": "SiCl₄", "bonded_neighbours_Å": {"Si1": "Cl3 2.02, Cl2 2.02, Cl5 2.02, Cl4 2.02"}, "bader_charges_e": {"Si1": 3.03, "Cl5": -0.76}}, {"state": "SiFCl₃", "formula": "SiCl₃F", "bonded_neighbours_Å": {"Si1": "F2 1.57, Cl3 2.01, Cl4 2.01, Cl5 2.01"}, "bader_charges_e": {"Si1": 3.14, "F2": -0.86, "Cl5": -0.76}}]}, "notes_on_the_results": {"doubts": ["The crystal's own narrow channels run straight through the slab, to its held back. Its lowest empty level lies at its back."]}, "run_times": ["r²SCAN+rVV10 relaxation in our DFT code, with the learned potential PET-MAD choosing the steps, 2 runs (141 atoms): 66 to 78 s each on 16 vCPUs (AMD EPYC, Intel Xeon).", "r²SCAN+rVV10 single point in our DFT code, with a search for lower electronic states, 2 runs (141 atoms): 69 to 74 s each on 16 vCPUs (AMD EPYC).", "search for low forms with the learned potential PET-MAD and D3(BJ) (141 atoms): 2,377 s on 32 vCPUs (Intel Xeon).", "rev-vdW-DF2 single point in our DFT code, with a search for lower electronic states, 2 runs (141 atoms): 42 to 78 s each on 16 vCPUs (AMD EPYC, Intel Xeon).", "RPBE single point in our DFT code, with a search for lower electronic states, 2 runs (141 atoms): 25 to 34 s each on 16 vCPUs (AMD EPYC).", "HSE06-D3(BJ) single point in our DFT code, with a search for lower electronic states, 2 runs (141 atoms): 13 to 18 s each on one H200.", "ωB97M-V single point in our DFT code, with a search for lower electronic states, 2 runs (141 atoms): 26 to 32 s each on one H200.", "search for low forms with the learned potential PET-MAD and D3(BJ) (141 atoms): 1,810 s on 16 vCPUs (AMD EPYC).", "search for a molecule's low forms with the learned potential OrbMol-v2, 4 runs (2 to 5 atoms): 9 to 18 s each on 8 vCPUs (AMD EPYC).", "r²SCAN+rVV10 relaxation of a molecule in our DFT code, with the learned potential OrbMol-v2 choosing the steps, 4 runs (2 to 5 atoms): 12 to 17 s each on 16 vCPUs (AMD EPYC).", "r²SCAN+rVV10 single point of a molecule in our DFT code, with a search for lower electronic states, 4 runs (2 to 5 atoms): 31 to 37 s each on 8 vCPUs (AMD EPYC).", "rev-vdW-DF2 single point of a molecule in our DFT code, with a search for lower electronic states, 4 runs (2 to 5 atoms): 18 to 26 s each on 8 vCPUs (AMD EPYC).", "RPBE single point of a molecule in our DFT code, with a search for lower electronic states, 4 runs (2 to 5 atoms): 9 to 12 s each on 8 vCPUs (AMD EPYC).", "HSE06-D3(BJ) single point of a molecule in our DFT code, with a search for lower electronic states, 4 runs (2 to 5 atoms): 17 to 28 s each on 8 vCPUs (AMD EPYC).", "ωB97M-V single point of a molecule in our DFT code, with a search for lower electronic states, 4 runs (2 to 5 atoms): 60 to 99 s each on 8 vCPUs (AMD EPYC)."]}